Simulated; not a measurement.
{"formula": "Fr2MnVS4", "space_group": "C2/c", "property": "refractive index and optical absorption", "method": {"name": "r²SCAN+rVV10 by independent particles, moved to HSE06's gap, without excitons, local fields, phonons or spin–orbit coupling", "program": "dft", "known_error": "We have no test on magnets, and in our tests on 54 other crystals with direct gaps over 1.2 eV, it missed the refractive index measured below the gap by 3% on average."}, "notes": ["HSE06 can open a false gap in a magnetic chalcogenide, pnictide or intermetallic compound of V, Cr, Fe, Co or Ni that is really a metal, or make a real gap far too wide: in one of our tests three times the measured one.", "The onsets share the error of HSE06's gap. In our tests on 44 magnetic insulators of 3d metals, HSE06 missed the measured gap, mostly an edge of absorption, by 0.7 eV on average, and was usually too wide.", "Coordinates of k are in the reciprocal axes of the conventional cell.", "The remaining notes are on the crystal's structure and ground state.", "Nearly all the compounds of Fr from which the hull is built are copies of like elements' compounds, so a missing competing phase is likelier than usual.", "Without a U, the gap in r²SCAN+rVV10 of a compound with moments on an open d shell can be several times too narrow.", "r²SCAN+rVV10 can choose the wrong magnetic order, or give one to a crystal that really has none."], "caution": "Some of these results are doubtful; see the notes after them.", "structure": {"cell": {"a": 13.777, "b": 5.591, "c": 14.335, "beta": 117.6}, "sites": [["Fr", "8f", 0.1543, 0.2338, 0.076], ["Mn", "4e", 0, 0.005, 0.25], ["V", "4e", 0, 0.5044, 0.25], ["S", "8f", 0.0883, 0.2656, 0.6885], ["S", "8f", 0.1168, 0.2802, 0.3791]], "relaxed_in": "r²SCAN+rVV10", "starting_structure": "a guess, made by putting other elements into another crystal's structure, with its cell estimated from like compounds, by learned potentials and a fit to DFT's volumes"}, "values": {"refractive_index_at_long_wavelengths": 2.14, "electronic_permittivity": 4.59, "refractive_index_at_589_nm": 2.46, "refractive_index_at_589_nm_by_polarisation": {"at 7° from a": 2.1, "nearly perpendicular to the ab plane": 2.14, "along b": 3.03}, "birefringence_at_long_wavelengths": 0.35, "birefringence_at_589_nm": 0.935, "abbe_number": null, "onset_of_direct_absorption_at_1_per_μm_eV": 2.26, "onset_above_band_gap_eV": 0.31, "onset_of_direct_absorption_at_10_per_μm_eV": 2.26, "direct_absorption_at_589_nm_per_μm": 0, "efficiency_of_an_ideal_solar_cell_0.5_μm_thick_by_direct_absorption_percent": 11.2}, "ground_state": {"method": "r²SCAN+rVV10", "program": "dft", "energy_above_hull_meV_per_atom": 14, "magnetic_order": "antiferromagnetic", "kind_of_order_is_decided_in_this_method": false}, "notes_on_the_results": {"notes": ["Every transition is moved up by 1.45 eV, which makes the least direct gap 2.26 eV, as in HSE06. The band gap in HSE06 is 1.95 eV, and without phonons nothing is absorbed between the two.", "The transition across r²SCAN+rVV10's least direct gap, at the zone-boundary point k = (0.5, 0.5, 0), is weak: its Kane energy 2|p|²/m is 0.15 eV, as a mean over polarisations. The first transition at that point whose mean Kane energy is 1 eV or more lies 2.92 eV higher. But absorption is strong just above that gap, so the transition across the least direct gap doesn't describe the edge.", "Some polarisation reaches 1 per μm at 2.26 eV, and each has done so by 2.80 eV. But they don't all reach it at once until 2.97 eV.", "Up to 9 eV, the mean ε₂, smoothed by 0.1 eV, has 5 peaks, of which the lowest in energy and the most prominent are 2.1 at 3.5 eV, 4.1 at 4.6 eV, 4.5 at 5.5 eV and 5.0 at 6.4 eV.", "The mean index doesn't rise from 656 nm to 486, where it is 2.31 and 1.97, so it has no Abbe number.", "Sunlight (AM1.5G) offers 15.8 mA/cm² above the band gap of 1.95 eV, of which a film 500 nm thick on a mirror, with no reflection at its front, absorbs 7.5 by direct transitions. With only the radiative loss of a perfect absorber with that gap, a film's efficiency would be 11.2%. With so indirect a gap a real film also absorbs with a phonon's help, as silicon does, and could be far more efficient. That is as uncertain as the absorption near the edge.", "The shift exceeds the gap that it corrects, so the strength of the absorption near the edge is uncertain. Where that absorption is strong, the index is uncertain too, even at long wavelengths. In a magnet one shift for all transitions is crude, and those within an ion's own shell, which colour many such crystals, are missing.", "The remaining notes are on the crystal's structure and ground state.", "The crystal's relaxation began in space group Fddd with 16 atoms in the primitive cell, and didn't keep that symmetry.", "The pattern of the opposed spins is in doubt, since the order that was lowest in rougher runs seems to lack a change of structure by which the ground state gained."]}, "run_times": {"this_property": ["HSE06 single point with band energies (16 atoms, 12 k-points, bands at 6 k-points, spin-polarised): 91 s on 32 vCPUs (Intel Xeon).", "r²SCAN+rVV10 single point with independent-particle optics, 2 runs (16 atoms, 96 k-points, spin-polarised): 99 s (1 k-point for the optics, 46 empty bands) and 27 min (106 empty bands, k·p interpolation between the k-points) on 16 vCPUs (AMD EPYC).", "Together these used 8.4 vCPU-hours."]}}